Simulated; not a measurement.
{"formula": "AgAu3Zn2", "space_group": "Cmmm", "property": "orbital make-up of the electronic states", "method": {"name": "r²SCAN, with Löwdin's projections of the states", "program": "our DFT code", "known_error": "In our tests on 61 crystals, our DFT code and VASP agreed within 0.05 eV on a centre and 1 point on a share nine times in ten, but another choice of orbitals often changes a share by 10 to 60% of itself, and typically moves a centre by 0.1 eV, or by 0.3 for an early metal's d and 0.7 for a metal's p."}, "notes": ["Our DFT code projects the states on free atoms' orbitals, made orthogonal by Löwdin's method, and our own script averages over energy, so counts and shares are approximate.", "A shell's centre is the mean energy of the middle 80% of its filled states, over all its element's atoms, and its marks are the means around their 10% and 90% points. Its count includes its share of the bonds, so a formally empty shell has one too.", "In our tests against measurement (in arXiv:1505.05245 and arXiv:2007.11150), r²SCAN put the d states of Zn and Cd 1.6 to 3.2 eV too high.", "Energies are from the Fermi level, and states are counted down to −12 eV, or −17 for Zn 3d. A shell may have gaps between its marks, so its centre is a mean and needn't be a level. Weight in a distant band can pull a mark far out, and the centre too.", "Densities of states are of both spins, and are converged to about 5%, except beside narrow peaks and in dips. Those at the Fermi level are averaged over about 0.1 eV, so beside a steep edge they take in its tail.", "These states are calculated without spin–orbit coupling, which would split Au 5d."], "caution": "Some of these results are doubtful; see the notes after them.", "values": {"filled_shells": {"Ag 4d": {"electrons_per_atom": 9.9, "centre_eV": -4.74, "lower_mark_eV": -6.4, "upper_mark_eV": -3.2}, "Au 5d": {"electrons_per_atom": 9.8, "centre_eV": -4.82, "lower_mark_eV": -6.7, "upper_mark_eV": -3.3}, "Zn 3d": {"electrons_per_atom": 10.0, "centre_eV": -7.79, "lower_mark_eV": -8.1, "upper_mark_eV": -6.7}}, "states_at_the_fermi_level_per_eV_per_atom": 0.24, "mean_states_per_eV_per_atom_in_ranges_from_the_fermi_level": {"−1.5 to 0 eV": 0.27, "−0.3 to 0 eV": 0.25, "0 to 0.3 eV": 0.24, "0 to 1.5 eV": 0.23}, "shares_at_the_fermi_level_percent": {"Au 5d": 12, "Ag 4d": 3, "Zn 3d": 1, "the rest": 84}, "states_at_the_fermi_level_per_eV_per_atom_of_its_element": {"Ag 4d": 0.045, "Au 5d": 0.057, "Zn 3d": 0.005}}, "structure": {"cell": {"a": 4.61, "b": 13.73, "c": 3.087}, "sites": [["Ag", "2a", 0, 0, 0], ["Au", "2c", 0.5, 0, 0.5], ["Au", "4j", 0, 0.1803, 0.5], ["Zn", "4i", 0, 0.3418, 0]], "relaxed_in": "r²SCAN", "starting_structure": "a calculated one from the Alexandria database"}, "ground_state": {"method": "r²SCAN", "program": "our DFT code", "energy_above_hull_meV_per_atom": 19, "magnetic_order": "none"}, "notes_on_the_results": {"notes": ["Within 1.5 eV of the Fermi level the density of states, per eV and atom and averaged over about 0.1 eV, is highest (0.29) at −0.75 eV. Within 1.5 eV of the Fermi level it is lowest (0.22) at +1.15 eV.", "The rest of the states lies in shells that aren't named, such as most elements' outer s, or in no orbital, as between the atoms. At the Fermi level it is so large that the named shells are a poor description. Most metals' empty p shells aren't projected on, so their neighbours' counts and shares take in part of that weight."]}, "run_times": {"this_property": ["Our DFT code, r²SCAN single point with density of states (6 atoms, 768 k-points, 4,725-point k-mesh for the density of states): 21 s on 16 vCPUs (AMD EPYC)."]}}